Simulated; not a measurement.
{"formula": "As2S1.875O1.125", "space_group": "P2_1/c", "property": "random alloy", "of": {"alloy": "As2(S1-xOx)3", "x": 0.375}, "method": {"name": "r²SCAN+rVV10 on a special quasirandom cell of 120 atoms, at 0 K and without the entropy of mixing; the gap is HSE06's without spin–orbit coupling, self-consistent on one k-point, plus what a dense mesh adds in the end members, and with degenerate band edges averaged", "program": "The DFT code, and icet 4.0 for the arrangement", "known_error": "In our tests on 150 semiconductors to which it gave 1 to 4 eV, HSE06 missed the measured gap by 0.3 eV on average, and was up to about 1 eV too narrow in ionic ones."}, "notes": ["The distances are means over each shared site's 2 nearest atoms in the structure that is given, and leave out any bond that the cell has formed since.", "O is spread evenly over 3 kinds of site, though real atoms may prefer one.", "The formation energy is relative to grey As, orthorhombic S₈ and O₂ molecules.", "Coordinates of k are in the reciprocal axes of the conventional cell."], "caution": "Some of these results are doubtful; see the notes after them.", "structure": {"cell": {"a": 4.654, "b": 9.994, "c": 10.994, "beta": 114.72}, "sites": [["As", "4e", -0.0075, 0.3388, 0.215], ["As", "4e", 0.3244, 0.1554, 0.0451], [{"S": 0.625, "O": 0.375}, "4e", 0.0648, 0.7764, 0.1165], [{"S": 0.625, "O": 0.375}, "4e", 0.1149, 0.1462, 0.1762], [{"S": 0.625, "O": 0.375}, "4e", 0.478, 0.6565, 0.912]], "relaxed_in": "r²SCAN+rVV10", "starting_structure": "one between the relaxed As2S3 and As2O3, both begun in the structure of As2S3, which is a measured one from the Crystallography Open Database"}, "values": {"band_gap_eV": 3.14, "band_gap_with_spin_orbit_eV": 3.13, "gap_type": null, "bowing_at_this_x_eV": null, "end_members_gaps_in_this_structure_eV": {"As2S3": 2.72}, "mixing_energy_meV_per_atom": 71.1, "interaction_parameter_eV_per_shared_site": 0.506, "formation_energy_eV_per_atom": -0.518, "density_g_per_cm3": 3.29, "volume_Å3_per_atom": 23.02, "volume_above_vegards_law_percent": 12.8, "mean_lengths_of_the_given_structures_bonds_Å": {"As–S": 2.27, "As–O": 1.81}}, "ground_state": {"method": "r²SCAN+rVV10", "program": "dft", "energy_above_hull_meV_per_atom": 77}, "notes_on_the_results": {"notes": ["The cell didn't keep the structure that is given, since its atoms moved up to 1.7 Å from their sites and it was strained by 7%, so its values are those of a distorted form.", "The valence top has only 28% of its weight near k = (0.03, 0, 0.38) and the conduction bottom has only 47% of its weight at Γ, unlike an end member's, so the gap counts as neither direct nor indirect. It may be narrower in a larger cell.", "The bowing has no value, since the end members' structures differ too much. Taken as they stand, the gaps would give 3.08 eV.", "That figure is of the gap from near k = (0.03, 0, 0.38) to Γ, which is 2.97 eV in As2S3 and 5.34 in As2O3.", "In the form that it relaxes to, As2O3 has a gap of 4.84 eV.", "As2O3 keeps this space group, but differs much from As2S3 in its atoms' places or its cell's shape, and the mixing energy and Vegard's law are taken from that form.", "Among measured and predicted phases the hull is of As2S3 (P2_1/c) and another form of As2O3 (P2_1/c), and lies 6 meV per atom below those end members.", "The structure is the supercell's average, in As2S3's symmetry, and the atoms lie up to 1.74 Å from its sites. A learned potential took the relaxation's first steps, and DFT finished it."]}, "run_times": {"this_property": ["r²SCAN+rVV10 single point, 2 runs (20 atoms, 20 k-points, spin-polarised): 8 to 9 s each on 16 vCPUs (AMD EPYC).", "r²SCAN+rVV10 relaxation, 4 runs (20 atoms): from 6 s (84 k-points, 2 steps) to 18 s (20 k-points, 10 steps) on 16 vCPUs (AMD EPYC), summing to 44 s.", "r²SCAN+rVV10 single point with band energies, 3 runs (20 atoms, 20 k-points): from 9 s (bands at 37 k-points) to 14 s (bands at 72 k-points) on 16 vCPUs (AMD EPYC), summing to 34 s.", "The learned potential PET-MAD, first guess at the structure, which DFT may not use (20 atoms): 17 s on 4 vCPUs (Intel Xeon).", "r²SCAN+rVV10 single point, 3 runs (20 atoms): from 8 s (48 k-points) to 12 s (40 k-points, spin-polarised) on 16 vCPUs (Intel Xeon), summing to 29 s.", "r²SCAN+rVV10 single point (20 atoms, 48 k-points): 28 s on 4 vCPUs (Intel Xeon).", "r²SCAN+rVV10 relaxation, 5 runs: from 9 s (20 atoms, 20 k-points, 6 steps) to 8.9 min (120 atoms, 2×2×2 k-mesh, 11 steps) on 16 vCPUs, summing to 9.8 min.", "r²SCAN+rVV10 single point with band energies, 4 runs: from 6 s (20 atoms, 45 k-points, bands at 20 k-points) to 2.5 min (120 atoms, 1 k-point, bands at 6 k-points) on 16 vCPUs (Intel Xeon), summing to 3.0 min.", "r²SCAN+rVV10 single point with band energies, 2 runs (20 atoms, 6 k-points, bands at 5 k-points): 14 s each on 4 vCPUs (Intel Xeon).", "The learned potential PET-MAD, relaxations of the shaken end members, with the choice of their supercell (120 atoms): 80 s on 4 vCPUs (Intel Xeon).", "HSE06 single point with band energies, 4 runs (20 atoms, bands at 5 k-points): from 25 s (20 k-points) to 56 s (6 k-points) on 16 vCPUs (Intel Xeon), summing to 2.4 min.", "icet and the learned potential PET-MAD, search for a special quasirandom structure, and its relaxation to start DFT from (120 atoms): 2.7 min on 4 vCPUs (Intel Xeon).", "r²SCAN+rVV10+SOC single point with band energies, 2 runs (20 atoms, 6 k-points, bands at 5 k-points): 11 to 15 s each on 16 vCPUs (Intel Xeon).", "HSE06 single point with unfolded bands (120 atoms, 1 k-point, bands at 5 k-points): 81 min on 32 vCPUs (Intel Xeon).", "Together these used 48 vCPU-hours.", "Its runs, timed or not, include those on its pure end members."]}}